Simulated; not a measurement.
{"subject": "A step of wet etching: the Ge–H bond of GeH(SiH₃)F–H, attacked in water by F⁻, with 3 further water molecules", "context": "The cluster is a free molecule that stands for one site of SiGe, with no lattice to hold it. The etchant is met in ammonium fluoride and buffered HF. Clusters and etchants are crossed systematically, so this needn't be a workable etch, and one step's rate isn't a film's etch rate.", "cluster_smiles": "[F][GeH:1]([SiH3])[H:2]", "etchant_smiles": "[F-:3]", "numbered_atoms": "1 is the centre, 2 leaves it, and 3 or an atom like it attacks. Protons on N, O, S and halogens are free to move, so the names are of the starting forms.", "total_charge": -1, "method": {"search": "A learned potential (OrbMol-v2), with a correction for the solvent that we fitted to DFT, searched at random for the complexes, intermediates and saddles, with protons passing directly or by way of the other molecules. It kept only paths on which the named etchant breaks the named bond, though a water may bind the centre too, and which leave the cluster's other bonds whole. So an attack by another of the molecules, on another bond or on a capping group may be faster. Most of that search ran on a quicker network that we taught to copy the potential, which then refined the lowest. All structures are closed shells, so no path by way of radicals, or of the solid's own electrons and holes, was searched.", "structures_and_vibrations": "B3LYP-D4 in PySCF, in a C-PCM continuum of water with SMD's radii (but at least 2 Å for metals), then converged the lowest candidates, followed each saddle downhill to both its ends by relaxations in short steps, and gave the vibrations, by differences of its forces. Its basis is def2-SVP on H to F, and def2-TZVP on heavier atoms without the main groups' f functions, with diffuse functions on N, chalcogens and halogens. Every structure, vibration and energy here is from DFT or beyond. ", "energies": "Final energies are single points by PySCF, in the def2-TZVPD basis with density fitting, in SMD's continuum of water at 25 °C, with SMD18's radii for Br and I and at least 2 Å for each metal. Elements past Kr have def2's scalar-relativistic core potentials, and there is no other relativity, no spin–orbit coupling and no counterpoise correction. The second continuum is C-PCM, with 1.2 times the van der Waals radii (1.32 Å for H, and at least 2.4 Å for metals) and no surface tensions. The values in a vacuum are on the same structures. There most ions with two or more negative charges don't bind their last electrons, which only the basis holds in. CCSD(T) is a composite estimate of its basis limit in a vacuum, with ωB97M-V's solvation energy added: Hartree–Fock in quadruple zeta, MP2's correlation extrapolated from triple and quadruple zeta (both by PySCF), and Psi4's DLPNO-CCSD(T) less its local MP2 in triple zeta, with its normal cut-offs, but for a tight one on pairs and looser ones on triples. The bases are jun-cc-pV(n+d)Z for H, B to F and Al to Cl, cc-pwCVnZ for the d block, and aug-cc-pwCVnZ less its highest diffuse shell for the heavier p block, with core potentials from Cu on. The d block's outer cores and the heavier p block's d shells are correlated, and other cores are frozen. On 14 small reactions of ours, the local approximation was 0.014 eV (0.6% of their mean size) from canonical CCSD(T) on average, and at most 0.04 eV (3%), and bound every complex a little too weakly.", "charges_and_bond_orders": "Charges, Wiberg's bond orders (both in intrinsic atomic orbitals) and frontier levels are ωB97M-V's in SMD. Atoms are numbered by their lines in that point's own structure, and angles are in degrees.", "free_energies": "A free energy adds to each method's energy the zero-point and thermal terms of a rigid rotor and harmonic oscillator, with Grimme's free-rotor entropy for soft modes, at 1 mol/L. Each state is the lowest arrangement that was found for it, with no symmetry number or entropy of conformers, so values are for one bond. Changes of conformer and of hydrogen bonds, the moves of protons away from an intermediate's centre or within the reactants' and products' complexes, and a metal's uptake of water are all taken to be fast.", "barriers_and_rates": "The barrier is the largest rise in free energy along the path, from the separate reactants, their complex, or any intermediate that is reached before that rise's top. B3LYP-D4, with estimated thermal terms, judges which minima off the path are so reached. But where such a minimum seemed deep enough to raise the barrier, and its way in lay within about 30 kJ/mol of that top, ωB97M-V at 25 °C settles it for all methods. Every method's barrier is along the path that is lowest by ωB97M-V, which needn't be its own lowest. Rates are Eyring's, with no tunnelling or recrossing. The continuum is that of pure water at 25 °C at every temperature, which is a rough stand-in for a hot or concentrated bath, and its own entropy is counted in the energy. Bringing molecules together costs a gas's entropy here, so a barrier from the separate reactants probably grows too fast with temperature, by roughly 15 kJ/mol in 100 K, and these rates give no reliable activation energy."}, "known_errors": "These calculations missed their check against measurements, in every method. On 31 measured rates of molecules in water, ωB97M-V's barriers are 13 kJ/mol (17%) off on average, which is over a hundredfold in rate. It orders 49 of 53 clearly different pairs of molecules' rates rightly, but its differences are about as far off as the measured ones are large. Against 19 etch rates of Si, Ge and their compounds, each taken as one site's barrier, it's 27 kJ/mol (30%) off, and orders only 16 of 21 clear pairs rightly, so it doesn't predict selectivities. Its 22 activation energies are 30 kJ/mol (51%) too low on average. No molecule tested an oxidation, fluoride's attack on Si, or any bond of Si or Ge but Si–O, and nothing tested HfO₂, ZrO₂, a low-k film or any III–V compound but AlN. For bonds of Ge, ωB97M-V rightly makes SiGe slower than Si in TMAH, but with a barrier 40 kJ/mol (46%) too high. That of Ge in H₂O₂ is 57 (83%) too high, which wrongly makes it slower than Si there, though it really etches far faster. In our own tests, three new searches in place of the one, with an earlier and less thorough way of following them up, moved 102 barriers by 4 kJ/mol (6%) on average, 13 of them by over 10, and by at most 26. Converging and vibrating the structures again in a triple-zeta basis on every atom moved 21 smaller cases' barriers by 1.2 kJ/mol (1.4%) on average, and by at most 4. The forces leave out the grid's response. Adding it, on a finer grid, moved 34 structures' free energies by 0.3 kJ/mol on average (0.4% of a typical barrier), and by at most 3.", "separate_reactants": {"about": "The zero of every level is the cluster alone at 1 mol/L, and the etchant together with its waters at 1 mol/L, each in the continuum.", "cluster": {"centre": "Ge2", "centre's_charge": 0.73, "centre's_neighbours": [{"atoms": "Ge2–H4", "group": "H, which leaves", "length_ang": 1.538, "bond_order": 0.94, "charge": -0.09}, {"atoms": "Ge2–F1", "group": "F", "length_ang": 1.818, "bond_order": 0.58, "charge": -0.61, "hydrogen_bonds_accepted": 0, "angle_from_the_leaving_atom": 103}, {"atoms": "Ge2–Si3", "group": "SiH₃", "length_ang": 2.395, "bond_order": 0.97, "charge": 0.43, "angle_from_the_leaving_atom": 116}, {"atoms": "Ge2–H5", "group": "H", "length_ang": 1.538, "bond_order": 0.94, "charge": -0.09, "angle_from_the_leaving_atom": 112}], "highest_filled_eV": -10.237, "lowest_empty_eV": 0.957}, "etchant_with_its_waters": {"molecules": "F⁻ + 3 H₂O", "highest_filled_eV": -11.043, "imaginary_modes_counted_as_real_per_cm": ["44i"]}}, "lowest_path_found": [{"point": "the reactants' complex", "molecules": "GeSiH₅F + F⁻ + 3 H₂O", "free_energy_at_25_C_kJ_per_mol": {"ωB97M-V": 34.3, "PBE0-D3(BJ)": 34.3, "r²SCAN-D4": 31.6, "LC-ωPBE-D3(BJ)": 37.6, "CCSD(T)": 35.5, "ωB97M-V in C-PCM": 42.2}, "energy_without_thermal_terms_by_ωB97M-V_kJ_per_mol": -25.4, "centre": "Ge2", "centre's_charge": 0.72, "centre's_neighbours": [{"atoms": "Ge2–H4", "group": "H, which leaves", "length_ang": 1.537, "bond_order": 0.95, "charge": -0.08}, {"atoms": "Ge2–F1", "group": "F", "length_ang": 1.836, "bond_order": 0.56, "charge": -0.57, "hydrogen_bonds_accepted": 2, "angle_from_the_leaving_atom": 102}, {"atoms": "Ge2–Si3", "group": "SiH₃", "length_ang": 2.395, "bond_order": 0.97, "charge": 0.43, "angle_from_the_leaving_atom": 117}, {"atoms": "Ge2–H9", "group": "H", "length_ang": 1.537, "bond_order": 0.95, "charge": -0.08, "angle_from_the_leaving_atom": 112}]}, {"point": "saddle 1", "what": "Between the two ends of its descents, Ge2–O6 forms, H15 moves from O7 to F5 and H18 moves from O6 to O7.", "unstable_mode_per_cm": "660i", "that_mode_mostly_changes": ["O6–H18", "F5–H15", "O7–H18", "O7–H15"], "free_energy_at_25_C_kJ_per_mol": {"ωB97M-V": 64.5, "PBE0-D3(BJ)": 57.3, "r²SCAN-D4": 48.5, "LC-ωPBE-D3(BJ)": 63.5, "CCSD(T)": 79.0, "ωB97M-V in C-PCM": 53.9}, "energy_without_thermal_terms_by_ωB97M-V_kJ_per_mol": 8.1, "centre": "Ge2", "centre's_charge": 0.69, "centre's_neighbours": [{"atoms": "Ge2–H4", "group": "H, which leaves", "length_ang": 1.539, "bond_order": 0.93, "charge": -0.12}, {"atoms": "Ge2–F1", "group": "F", "length_ang": 1.979, "bond_order": 0.38, "charge": -0.72, "hydrogen_bonds_accepted": 0, "angle_from_the_leaving_atom": 91}, {"atoms": "Ge2–Si3", "group": "SiH₃", "length_ang": 2.386, "bond_order": 0.97, "charge": 0.41, "angle_from_the_leaving_atom": 121}, {"atoms": "Ge2–O6", "group": "OH", "length_ang": 2.105, "bond_order": 0.38, "charge": -0.81, "hydrogen_bonds_accepted": 2, "angle_from_the_leaving_atom": 90}, {"atoms": "Ge2–H9", "group": "H", "length_ang": 1.538, "bond_order": 0.93, "charge": -0.11, "angle_from_the_leaving_atom": 117}], "other_changing_bonds": [{"atoms": "F5–H15", "length_ang": 1.173, "bond_order": 0.38}, {"atoms": "O6–H18", "length_ang": 1.312, "bond_order": 0.34}, {"atoms": "O7–H15", "length_ang": 1.179, "bond_order": 0.46}, {"atoms": "O7–H18", "length_ang": 1.128, "bond_order": 0.51}]}, {"point": "intermediate 1", "what": "an adduct", "molecules": "GeSiH₆OF⁻ + HF + 2 H₂O", "free_energy_at_25_C_kJ_per_mol": {"ωB97M-V": 36.8, "PBE0-D3(BJ)": 35.7, "r²SCAN-D4": 31.3, "LC-ωPBE-D3(BJ)": 37.7, "CCSD(T)": 44.7, "ωB97M-V in C-PCM": 29.8}, "energy_without_thermal_terms_by_ωB97M-V_kJ_per_mol": -14.3, "centre": "Ge2", "centre's_charge": 0.66, "centre's_neighbours": [{"atoms": "Ge2–H4", "group": "H, which leaves", "length_ang": 1.535, "bond_order": 0.94, "charge": -0.1}, {"atoms": "Ge2–F1", "group": "F", "length_ang": 2.159, "bond_order": 0.26, "charge": -0.65, "hydrogen_bonds_accepted": 2, "angle_from_the_leaving_atom": 86}, {"atoms": "Ge2–Si3", "group": "SiH₃", "length_ang": 2.385, "bond_order": 0.97, "charge": 0.42, "angle_from_the_leaving_atom": 120}, {"atoms": "Ge2–O7", "group": "OH", "length_ang": 1.995, "bond_order": 0.48, "charge": -0.82, "hydrogen_bonds_accepted": 1, "angle_from_the_leaving_atom": 94}, {"atoms": "Ge2–H9", "group": "H", "length_ang": 1.533, "bond_order": 0.94, "charge": -0.1, "angle_from_the_leaving_atom": 117}]}, {"point": "saddle 2", "what": "Between the two ends of its descents, Ge2–F5 forms, Ge2–H4 breaks, H15 moves from F5 to O8 and H18 moves from O8 to H4.", "unstable_mode_per_cm": "1123i", "that_mode_mostly_changes": ["O8–H18", "H4–H18"], "free_energy_at_25_C_kJ_per_mol": {"ωB97M-V": 146.0, "PBE0-D3(BJ)": 135.0, "r²SCAN-D4": 119.2, "LC-ωPBE-D3(BJ)": 147.6, "CCSD(T)": 164.3, "ωB97M-V in C-PCM": 140.7}, "energy_without_thermal_terms_by_ωB97M-V_kJ_per_mol": 98.3, "centre": "Ge2", "centre's_charge": 0.93, "centre's_neighbours": [{"atoms": "Ge2–H4", "group": "H₂, which leaves", "length_ang": 1.92, "bond_order": 0.36, "charge": -0.28}, {"atoms": "Ge2–F1", "group": "F", "length_ang": 1.906, "bond_order": 0.43, "charge": -0.68, "hydrogen_bonds_accepted": 0, "angle_from_the_leaving_atom": 173}, {"atoms": "Ge2–Si3", "group": "SiH₃", "length_ang": 2.392, "bond_order": 0.94, "charge": 0.41, "angle_from_the_leaving_atom": 91}, {"atoms": "Ge2–O7", "group": "OH", "length_ang": 1.833, "bond_order": 0.71, "charge": -0.89, "hydrogen_bonds_accepted": 0, "angle_from_the_leaving_atom": 85}, {"atoms": "Ge2–H9", "group": "H", "length_ang": 1.538, "bond_order": 0.9, "charge": -0.12, "angle_from_the_leaving_atom": 88}], "other_changing_bonds": [{"atoms": "H4–H18", "length_ang": 1.026, "bond_order": 0.4}, {"atoms": "F5–H15", "length_ang": 1.264, "bond_order": 0.3}, {"atoms": "O8–H15", "length_ang": 1.109, "bond_order": 0.53}, {"atoms": "O8–H18", "length_ang": 1.213, "bond_order": 0.43}]}, {"point": "the products' complex", "molecules": "GeSiH₅OF₂⁻ + H₂ + 2 H₂O", "free_energy_at_25_C_kJ_per_mol": {"ωB97M-V": -5.6, "PBE0-D3(BJ)": 6.6, "r²SCAN-D4": -11.5, "LC-ωPBE-D3(BJ)": 4.5, "CCSD(T)": 7.4, "ωB97M-V in C-PCM": -16.0}, "energy_without_thermal_terms_by_ωB97M-V_kJ_per_mol": -48.5, "centre": "Ge2", "centre's_charge": 1.09, "centre's_neighbours": [{"atoms": "Ge2–H4", "group": "H₂, which leaves", "length_ang": 4.099, "bond_order": 0, "charge": -0.0}, {"atoms": "Ge2–F1", "group": "F", "length_ang": 1.971, "bond_order": 0.38, "charge": -0.66, "hydrogen_bonds_accepted": 1}, {"atoms": "Ge2–Si3", "group": "SiH₃", "length_ang": 2.39, "bond_order": 0.94, "charge": 0.39}, {"atoms": "Ge2–F5", "group": "F", "length_ang": 1.944, "bond_order": 0.41, "charge": -0.7, "hydrogen_bonds_accepted": 0}, {"atoms": "Ge2–O8", "group": "OH", "length_ang": 1.838, "bond_order": 0.69, "charge": -0.86, "hydrogen_bonds_accepted": 1}, {"atoms": "Ge2–H9", "group": "H", "length_ang": 1.537, "bond_order": 0.9, "charge": -0.13}], "imaginary_modes_counted_as_real_per_cm": ["59i"]}], "barrier": {"at_25_C_kJ_per_mol": {"ωB97M-V": 146.0, "PBE0-D3(BJ)": 135.0, "r²SCAN-D4": 119.2, "LC-ωPBE-D3(BJ)": 147.6, "CCSD(T)": 164.3, "ωB97M-V in C-PCM": 140.7}, "range_over_the_methods_kJ_per_mol": 45.1, "that_range_as_percent_of_ωB97M-V's_barrier": 31, "by_ωB97M-V_it_runs": "from the separate reactants to saddle 2", "its_parts_by_ωB97M-V_kJ_per_mol": {"energy_in_a_vacuum": 68.4, "the_continuum": 29.9, "zero_point_energy": -7.7, "thermal_enthalpy": -2.4, "minus_T_times_entropy": 57.8}, "the_same_rise_by_the_structures'_B3LYP-D4_kJ_per_mol": 147.8}, "other_minima": [{"point": "intermediate 2", "what": "an adduct", "molecules": "GeSiH₅F₂⁻ + 3 H₂O", "free_energy_at_25_C_kJ_per_mol": {"ωB97M-V": 14.7, "PBE0-D3(BJ)": 20.5, "r²SCAN-D4": 12.6, "LC-ωPBE-D3(BJ)": 21.3, "CCSD(T)": 26.0, "ωB97M-V in C-PCM": 7.0}, "energy_without_thermal_terms_by_ωB97M-V_kJ_per_mol": -53.5, "centre": "Ge2", "centre's_charge": 0.71, "centre's_neighbours": [{"atoms": "Ge2–H4", "group": "H, which leaves", "length_ang": 1.537, "bond_order": 0.94, "charge": -0.1}, {"atoms": "Ge2–F1", "group": "F", "length_ang": 2.026, "bond_order": 0.34, "charge": -0.68, "hydrogen_bonds_accepted": 1, "angle_from_the_leaving_atom": 91}, {"atoms": "Ge2–Si3", "group": "SiH₃", "length_ang": 2.387, "bond_order": 0.97, "charge": 0.41, "angle_from_the_leaving_atom": 120}, {"atoms": "Ge2–F5", "group": "F", "length_ang": 2.003, "bond_order": 0.36, "charge": -0.67, "hydrogen_bonds_accepted": 1, "angle_from_the_leaving_atom": 91}, {"atoms": "Ge2–H9", "group": "H", "length_ang": 1.535, "bond_order": 0.93, "charge": -0.11, "angle_from_the_leaving_atom": 117}]}], "net_reaction": {"about": "That bond's reaction with the neutral reagent, between separate molecules in the continuum with no explicit water, each at 1 mol/L but for water, which is pure. Against eight measured equilibria, ωB97M-V's net reactions are 28 kJ/mol (109%) too favourable for the four in which HF replaces a borate's OH, and 6 (47%) off on average for the rest. Against the NBS tables (Wagman et al., J. Phys. Chem. Ref. Data 11, Suppl. 2, 1982), ωB97M-V in SMD hydrates a lone HF 14 kJ/mol (43%) too weakly, and a water 4 kJ/mol (16%) too strongly, which by itself makes the side with HF too high.", "smiles": "F + [F][GeH2][SiH3] >> [F][GeH]([F])[SiH3] + [H][H]", "free_energy_at_25_C_kJ_per_mol": {"ωB97M-V": -44.3, "PBE0-D3(BJ)": -36.2, "r²SCAN-D4": -51.0, "LC-ωPBE-D3(BJ)": -39.1, "CCSD(T)": -37.8, "ωB97M-V in C-PCM": -46.0}, "energy_without_thermal_terms_by_ωB97M-V_kJ_per_mol": -38.8}, "other_saddles_or_held_points": {"about": "These are the structures' own B3LYP-D4 energies, with no thermal terms, above the reactants' complex. None is on the paths above.", "list": [{"between": ["the reactants' complex", "intermediate 2"], "is_a_saddle": false, "energy_kJ_per_mol": 3.2, "changing_bonds_ang": ["Ge–F 3.37"]}, {"between": ["the products' complex", "intermediate 2"], "is_a_saddle": true, "energy_kJ_per_mol": 129.8, "changing_bonds_ang": ["Ge–H 2.15", "H–H 0.91", "O–H 1.41"]}]}, "starts_in_the_search": 8436, "series": ["Ge(SiH₃)–H, with H or F on the centre, in which what changes is the number of F groups on the centre", "GeH(SiH₃)F–H with each etchant"], "structures_ang": {"the separate cluster": ["F 1.905 1.291 0.300", "Ge 0.145 0.964 0.619", "Si -0.327 -1.035 -0.613", "H 0.090 0.849 2.152", "H -0.542 2.247 0.121", "H -0.121 -0.777 -2.059", "H 0.587 -2.111 -0.156", "H -1.736 -1.428 -0.363"], "the reactants' complex": ["F 0.667 -2.137 0.042", "Ge -0.164 -2.067 -1.593", "Si -0.677 0.249 -1.921", "H 0.899 -2.679 -2.518", "F 0.627 1.325 2.216", "O 2.373 0.102 0.704", "O -0.640 3.207 0.986", "O -0.844 -0.837 2.148", "H -1.358 -3.012 -1.380", "H -1.438 0.364 -3.191", "H -1.502 0.730 -0.788", "H 0.582 1.024 -2.010", "H 1.901 -0.711 0.459", "H 1.726 0.591 1.281", "H -0.156 2.466 1.454", "H -1.302 2.759 0.440", "H -0.389 -1.369 1.473", "H -0.302 -0.003 2.199"], "saddle 1": ["F -2.741 -2.611 -0.486", "Ge -1.627 -0.994 -0.733", "Si -0.436 -1.603 1.242", "H -1.176 -1.484 -2.120", "F 2.679 1.756 0.792", "O -0.477 0.755 -0.966", "O 1.949 0.557 -1.094", "O 0.021 2.342 1.251", "H -2.883 -0.108 -0.684", "H -1.337 -1.470 2.418", "H 0.776 -0.782 1.486", "H -0.022 -3.028 1.141", "H -0.790 1.266 -1.728", "H -0.284 1.811 0.478", "H 2.344 1.135 -0.145", "H 2.188 -0.378 -1.004", "H 0.993 2.215 1.222", "H 0.823 0.620 -1.071"], "intermediate 1": ["F -0.369 1.320 -0.946", "Ge 0.925 -0.346 -0.488", "Si -0.819 -0.918 1.034", "H 0.801 -0.706 -1.975", "F 3.121 -1.872 2.104", "O -2.542 0.788 -2.336", "O 2.213 -1.815 -0.085", "O -0.680 3.145 0.933", "H 1.967 0.714 -0.112", "H -0.534 -2.191 1.747", "H -0.971 0.163 2.044", "H -2.103 -1.064 0.302", "H -2.431 1.237 -3.187", "H -1.716 1.000 -1.830", "H 2.701 -1.856 1.120", "H 1.852 -2.689 -0.300", "H -0.563 2.455 0.232", "H -0.852 2.638 1.741"], "saddle 2": ["F -0.829 -0.971 -2.644", "Ge -0.344 0.385 -1.396", "Si 1.617 -0.793 -0.700", "H 0.138 1.908 -0.331", "F -0.308 -0.665 2.252", "O -1.800 -2.320 0.868", "O -0.195 1.545 -2.808", "O -0.149 1.672 1.876", "H -1.715 0.384 -0.699", "H 2.539 -0.833 -1.867", "H 1.283 -2.187 -0.316", "H 2.302 -0.111 0.424", "H -1.232 -1.696 1.393", "H -1.856 -3.118 1.413", "H -0.211 0.581 2.060", "H 0.082 2.418 -2.489", "H 0.676 1.988 2.281", "H 0.004 1.813 0.681"], "the products' complex": ["F 1.376 -1.502 0.821", "Ge -0.586 -1.371 0.679", "Si -0.544 -0.931 -1.669", "H -2.139 2.394 0.223", "F -2.517 -1.149 0.678", "O 0.971 2.113 0.523", "O 2.978 0.285 -0.289", "O -0.458 0.078 1.801", "H -0.706 -2.727 1.394", "H -1.383 -1.940 -2.368", "H 0.827 -0.974 -2.237", "H -1.127 0.414 -1.909", "H 0.431 1.441 1.000", "H -2.857 2.182 0.358", "H 2.955 0.127 -1.245", "H 2.413 -0.430 0.097", "H -1.357 0.406 1.966", "H 1.723 1.587 0.176"], "intermediate 2": ["F -1.275 -1.179 1.856", "Ge -0.284 0.560 1.541", "Si -1.641 0.851 -0.401", "H -0.760 1.101 2.899", "F 0.758 2.234 1.192", "O 1.988 1.521 -1.048", "O 1.725 -1.280 -1.422", "O -0.132 -2.798 0.104", "H 1.030 -0.231 1.536", "H -1.446 -0.280 -1.344", "H -1.344 2.119 -1.115", "H -3.072 0.869 0.007", "H 1.563 1.873 -0.227", "H 1.554 1.993 -1.775", "H 1.716 -0.322 -1.212", "H 1.050 -1.701 -0.848", "H -0.821 -3.088 -0.513", "H -0.608 -2.242 0.771"]}, "run_times": ["search by a learned potential (OrbMol-v2) plus a model of solvation, 2 runs (10 to 18 atoms): 170 to 951 s each on 16 vCPUs (AMD EPYC, Intel Xeon).", "convergence of saddles, with the descents to their ends, by B3LYP-D4 in C-PCM water, in PySCF, 5 runs (18 atoms): 179 to 1,087 s each on 8 vCPUs (AMD EPYC, Intel Xeon).", "relaxation of the lowest candidates by B3LYP-D4 in C-PCM water, in PySCF, 4 runs (18 atoms): 191 to 293 s each on 8 vCPUs (AMD EPYC, Intel Xeon).", "vibrations by B3LYP-D4 in C-PCM water, in PySCF, 6 runs (18 atoms): 201 to 312 s each on 16 vCPUs (AMD EPYC).", "def2-TZVPD single points in PySCF, in four functionals in SMD water, and in ωB97M-V also in C-PCM and a vacuum, 12 runs (2 to 18 atoms): 5 to 485 s each on 4 vCPUs (AMD EPYC, Intel Xeon).", "search by a learned potential (OrbMol-v2) plus a model of solvation, 4 runs (2 to 8 atoms): 11 to 25 s each on 4 vCPUs (AMD EPYC).", "relaxation of the lowest candidates by B3LYP-D4 in C-PCM water, in PySCF, 5 runs (2 to 10 atoms): 12 to 149 s each on 4 vCPUs (AMD EPYC, Intel Xeon).", "vibrations by B3LYP-D4 in C-PCM water, in PySCF, 5 runs (2 to 10 atoms): 4 to 81 s each on 4 vCPUs (AMD EPYC, Intel Xeon)."]}